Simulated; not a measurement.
{"formula": "SnTaF7", "space_group": "P2_1/m", "property": "relaxed structure and formation energy", "method": {"name": "r²SCAN+rVV10", "program": "dft", "known_error": "On layered crystals in our tests, it missed measured formation enthalpies by 0.08 eV per atom and volumes by 1.9% on average; but in 131 F-rich crystals, r²SCAN+rVV10, mostly without a U, made every volume smaller than the measured one, by 6% on average. Its competing phases and elements may have used one too. Put on one zero, their energies agreed within 0.13 meV per atom in nine of ten, but about one magnetic run in fifty ended in another state."}, "notes": ["The values with spin–orbit coupling rest on a further run, with no atom moved. All the others leave it out.", "The hull is built from a list of measured and predicted phases of these elements, in the same method. Most of those were relaxed by a learned potential and then loosely by DFT, which in a few left the potential's cell as it was.", "In our tests the cohesive energies of 22 transition metals missed by 0.4 eV per atom on average, and a compound carries its elements' errors in proportion.", "A label such as F1 counts that element's sites, in the structure's order.", "The formation energy is relative to grey Sn, bcc Ta and F₂ molecules.", "Our list of phases has no other structure of this formula, so none was compared.", "The gap of a halide in r²SCAN+rVV10 is typically 25 to 35% too narrow, by our tests.", "With spin–orbit coupling a gap in r²SCAN+rVV10 is usually too narrow, so it needn't be nearer the real one than the gap without."], "caution": "Some of these results are doubtful; see the notes after them.", "structure": {"cell": {"a": 4.88, "b": 7.272, "c": 6.695, "beta": 93.29}, "sites": [["Sn", "2e", -0.0462, 0.25, 0.3244], ["Ta", "2e", 0.4578, 0.25, 0.7973], ["F", "2e", 0.1496, 0.25, 0.9578], ["F", "2e", 0.5949, 0.25, 0.5149], ["F", "2e", 0.6204, 0.25, 0.0821], ["F", "4f", 0.2042, 0.0706, 0.6505], ["F", "4f", 0.3163, 0.5399, 0.194]], "relaxed_in": "r²SCAN+rVV10", "before_relaxation": {"source": "a calculated one from the Open Quantum Materials Database", "space_group": "P2_1/m", "cell": {"a": 4.721, "b": 7.117, "c": 6.553, "beta": 93.89}, "sites": [["Sn", "2e", 0.0147, 0.25, 0.3176], ["Ta", "2e", 0.4615, 0.25, 0.7918], ["F", "2e", 0.1328, 0.25, 0.9514], ["F", "2e", 0.5982, 0.25, 0.5093], ["F", "2e", 0.6218, 0.25, 0.0795], ["F", "4f", 0.194, 0.069, 0.6409], ["F", "4f", 0.3101, 0.5281, 0.196]]}}, "values": {"formation_energy_eV_per_atom": -3.18, "energy_above_hull_meV_per_atom": 0, "cohesive_energy_eV_per_atom": 5.18, "band_gap_eV": 4.47, "gap_is_direct": false, "least_direct_gap_eV": 4.55, "density_g_per_cm3": 6.06, "volume_Å3_per_atom": 13.18, "magnetic_order": "none", "formation_energy_with_spin_orbit_eV_per_atom": -3.173, "band_gap_with_spin_orbit_eV": 4.36, "least_direct_gap_with_spin_orbit_eV": 4.44, "dimensions_of_bonding": 2, "is_polar": false, "nearest_neighbours_Å": {"Ta–F": 1.88, "Sn–F": 2.22}, "neighbours": {"Sn": "7 F at 2.22 to 2.77 Å [2 more F at 2.92 Å]", "Ta": "7 F at 1.88 to 2.04 Å", "F1": "1 Ta at 1.90 Å and 1 Sn at 2.68 Å (Ta–F–Sn 149°)", "F2 and F3": "1 Ta at 2.02 to 2.04 Å and 1 Sn at 2.22 to 2.23 Å (Ta–F–Sn 147 to 156°)", "F4": "1 Ta at 2.01 Å and 2 Sn at 2.46 and 2.77 Å", "F5": "1 Ta at 1.88 Å"}, "shortest_distances_of_other_pairs_Å": {"Sn–Ta": 3.9}, "lowest_mixture_of_other_formulas": [{"formula": "TaF5", "space_group": "C2/m", "share_of_atoms": 0.667, "formation_energy_eV_per_atom": -3.488, "structure_is_from": "the Materials Project"}, {"formula": "SnF2", "space_group": "Pbcn", "share_of_atoms": 0.333, "formation_energy_eV_per_atom": -2.446, "structure_is_from": "our own calculations"}], "energy_above_that_mixture_meV_per_atom": -40}, "notes_on_the_results": {"notes": ["DFT reaches this structure both by itself and after a learned potential has taken the relaxation's first steps. Its relaxation looked for no distortion of lower symmetry, except any that an order of spins or orbitals brings. A separate calculation of its harmonic phonons, in the same method, gave an imaginary mode. That may mean that the crystal would distort at 0 K. These values are for the structure as given.", "Through its 7 F, Sn shares edges with 2 Sn and 1 Ta, and corners with 5 Ta. Through its 7 F, Ta shares an edge with 1 Sn, and corners with 5 Sn.", "The strongest bonds, judged by their lengths, form layers, and the shortest contact between those is Sn–F at 2.68 Å. The longer bonds between the layers would make it count as three-dimensional if all were about 0.1 Å shorter, so calling it layered says little about how firmly the layers hold.", "The SnF₂ in the mixture lies 5 meV per atom below a measured form, which is in space group C2/c (COD 1523455).", "The relaxed crystal is itself among the listed phases, one built by analogy with a form of PbTaF₇.", "No moments survive from a start with parallel spins.", "The band gap is indirect, from a point near k = (0.07, 0.17, −0.37) to a point near k = (0.33, 0, 0.33). The least direct gap lies at the zone-boundary point k = (0.5, 0, −0.5). Here k is in the reciprocal axes of the conventional cell."]}, "run_times": {"relaxation_and_ground_state": ["The learned potential PET-MAD, first guess at the structure, which DFT may not use (18 atoms): 17 s on 4 vCPUs (AMD EPYC).", "r²SCAN+rVV10 single point, 2 runs (18 atoms, spin-polarised): 8 s (40 k-points) and 9 s (48 k-points) on 16 vCPUs (AMD EPYC).", "r²SCAN+rVV10 single point (18 atoms, 24 k-points): 7 s on 4 vCPUs (AMD EPYC).", "r²SCAN+rVV10 relaxation, 3 runs (18 atoms): from 10 s (36 k-points, 7 steps) to 14 s (168 k-points, 2 steps) on 16 vCPUs (AMD EPYC), summing to 38 s.", "r²SCAN+rVV10 single point with band energies, 2 runs (18 atoms, 40 k-points): 11 s (bands at 55 k-points) and 12 s (bands at 110 k-points) on 16 vCPUs (AMD EPYC).", "r²SCAN+rVV10 single point with band energies (18 atoms, 40 k-points, bands at 11 k-points): 12 s on 4 vCPUs (AMD EPYC).", "r²SCAN+rVV10+SOC single point with band energies, 2 runs (18 atoms, 24 k-points): 10 s (bands at 14 k-points) and 13 s (with a search for the band edges over many further k-points) on 16 vCPUs (AMD EPYC).", "Together these used 29 vCPU-minutes."]}}